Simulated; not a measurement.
{"formula": "Cs3K2AuBi2", "space_group": "R-3m", "property": "refractive index and optical absorption", "method": {"name": "r²SCAN+rVV10 by independent particles, moved to HSE06's gap, without excitons, local fields, phonons or spin–orbit coupling", "program": "dft", "known_error": "In our tests on 54 crystals with direct gaps over 1.2 eV, it missed the refractive index measured below the gap by 3% on average, while Abbe numbers were about a quarter too high, and absorption near the edge was often only half the measured."}, "notes": ["If p, d or f levels of Au and Bi form a band edge, spin–orbit coupling mixes them, which can brighten a weak or forbidden transition, though not one that parity forbids, and can shrink the spread between polarisations.", "The onsets share the error of HSE06's gap. In our tests on 56 compounds of Tl, Pb or Bi, HSE06 without spin–orbit coupling missed the measured gap by 0.5 eV on average, and was usually too wide.", "The remaining notes are on the crystal's structure and ground state.", "Without spin–orbit coupling, the gap in r²SCAN+rVV10 of a compound of Pb, Bi or Po can be far wider than the real one, as it is in PbTe and Bi₂Te₃.", "With spin–orbit coupling a gap in r²SCAN+rVV10 is usually too narrow, so it needn't be nearer the real one than the gap without."], "caution": "Some of these results are doubtful; see the notes after them.", "values": {"refractive_index_at_long_wavelengths": 2.78, "electronic_permittivity": 7.7, "refractive_index_at_589_nm": 3.92, "refractive_index_at_589_nm_by_polarisation": {"across c": 3.3, "along c": 4.94}, "birefringence_at_long_wavelengths": 0.593, "birefringence_at_589_nm": 1.642, "abbe_number": null, "onset_of_direct_absorption_at_1_per_μm_eV": 1.65, "onset_above_band_gap_eV": 0.53, "onset_of_direct_absorption_at_10_per_μm_eV": 1.95, "direct_absorption_at_589_nm_per_μm": 22, "efficiency_of_an_ideal_solar_cell_0.5_μm_thick_by_direct_absorption_percent": 18.6}, "structure": {"cell": {"a": 6.249, "c": 29.63}, "sites": [["Cs", "3a", 0, 0, 0], ["Cs", "6c", 0, 0, 0.1391], ["K", "6c", 0, 0, 0.2846], ["Au", "3b", 0, 0, 0.5], ["Bi", "6c", 0, 0, 0.4072]], "relaxed_in": "r²SCAN+rVV10", "starting_structure": "a guess, made by putting other elements into another crystal's structure, and relaxing or resizing it with learned potentials"}, "ground_state": {"method": "r²SCAN+rVV10", "program": "dft", "energy_above_hull_meV_per_atom": 0, "magnetic_order": "none"}, "notes_on_the_results": {"notes": ["Every transition is moved up by 0.14 eV, which makes the least direct gap 1.53 eV, as in HSE06. The band gap in HSE06 is 1.12 eV, and without phonons nothing is absorbed between the two.", "The transition across r²SCAN+rVV10's least direct gap, at Γ, is forbidden or nearly so: its Kane energy 2|p|²/m is under 0.01 eV. The first transition at that point whose mean Kane energy is 1 eV or more lies 0.13 eV higher.", "Some polarisation reaches 1 per μm at 1.62 eV, and at 1.73 eV all of them do, a spread of 0.11 eV. By axis, it is first reached at 1.62 eV across c and 1.73 eV along c.", "Up to 9 eV, the mean ε₂, smoothed by 0.1 eV, has peaks of 13 at 3.1 eV and 4.7 at 5.2 eV.", "Light of 589 nm lies above the direct gap, so the index there is the real part of a complex one, which we haven't tested and which can change fast with the wavelength. The mean index doesn't rise from 656 nm to 486, where it is 3.77 and 3.57, so it has no Abbe number.", "Sunlight (AM1.5G) offers 43.8 mA/cm² above the band gap of 1.12 eV, of which a film 500 nm thick on a mirror, with no reflection at its front, absorbs 24.8 by direct transitions. With only the radiative loss of a perfect absorber with that gap, a film's efficiency would be 18.6%. With so indirect a gap a real film also absorbs with a phonon's help, as silicon does, and could be far more efficient.", "Spin–orbit coupling, which is left out, narrows the least direct gap by 0.39 eV, and may move the onsets by as much. A solar cell's efficiency could be far from this one."]}, "run_times": {"this_property": ["HSE06 single point with band energies (8 atoms, 49 k-points, bands at 3 k-points): 39 s on 16 vCPUs (Intel Xeon).", "r²SCAN+rVV10 single point with independent-particle optics (8 atoms, 49 k-points, 103 bands, k·p interpolation between the k-points): 21 s on 4 vCPUs (AMD EPYC).", "r²SCAN+rVV10 single point with independent-particle optics (8 atoms, 49 k-points, 1 k-point for the optics, 15 empty bands): 15 s on 4 vCPUs (AMD EPYC).", "Together these used 13 vCPU-minutes."]}}